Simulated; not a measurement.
{"formula": "AcS", "space_group": "Fm-3m", "property": "orbital make-up of the electronic states", "method": {"name": "r²SCAN+rVV10, with Löwdin's projections of the states", "program": "our DFT code", "known_error": "In our tests on 61 crystals, our DFT code and VASP agreed within 0.05 eV on a centre and 1 point on a share nine times in ten, but another choice of orbitals often changes a share by 10 to 60% of itself, and typically moves a centre by 0.1 eV, or by 0.3 for an early metal's d and 0.7 for a metal's p."}, "notes": ["Our DFT code projects the states on free atoms' orbitals, made orthogonal by Löwdin's method, and our own script averages over energy, so counts and shares are approximate.", "A shell's centre is the mean energy of the middle 80% of its filled states, over all its element's atoms, and its marks are the means around their 10% and 90% points. Its count includes its share of the bonds, so a formally empty shell has one too.", "Energies are from the Fermi level, and states are counted down to −12 eV, or −17 for Ac 6d and S 3p. A shell may have gaps between its marks, so its centre is a mean and needn't be a level. Weight in a distant band can pull a mark far out, and the centre too.", "Densities of states are of both spins, and are converged to about 5%, except beside narrow peaks and in dips. Those at the Fermi level are averaged over about 0.1 eV, so beside a steep edge they take in its tail.", "The rest of the states lies in shells that aren't named, such as most elements' outer s, or in no orbital, as between the atoms. Most metals' empty p shells aren't projected on, so their neighbours' counts and shares take in part of that weight.", "The d shell of Ac is wide enough to take in part of the neighbours' states, so its weight in the filled states and at the Fermi level can be too high.", "The f shell of Ac is empty in the free atom, so its count is mixed in from other states, and its weight in the filled states and at the Fermi level depends much on the projection.", "The values leave out spin–orbit coupling."], "values": {"filled_shells": {"Ac 6d": {"electrons_per_atom": 2.1, "centre_eV": null, "lower_mark_eV": null, "upper_mark_eV": -0.3}, "Ac 5f": {"electrons_per_atom": 0.4, "centre_eV": -3.65, "lower_mark_eV": -5.5, "upper_mark_eV": -0.3}, "S 3p": {"electrons_per_atom": 4.5, "centre_eV": -4.8, "lower_mark_eV": -6.0, "upper_mark_eV": -4.1}}, "states_at_the_fermi_level_per_eV_per_atom": 0.53, "mean_states_per_eV_per_atom_in_ranges_from_the_fermi_level": {"−1.5 to 0 eV": 0.31, "−0.3 to 0 eV": 0.46, "0 to 0.3 eV": 0.54, "0 to 1.5 eV": 0.56}, "shares_at_the_fermi_level_percent": {"Ac 6d": 74, "Ac 5f": 16, "S 3p": 5, "the rest": 5}, "states_at_the_fermi_level_per_eV_per_atom_of_its_element": {"Ac 6d": 0.78, "Ac 5f": 0.17, "S 3p": 0.057}}, "structure": {"cell": {"a": 6.075}, "sites": [["Ac", "4a", 0, 0, 0], ["S", "4b", 0.5, 0.5, 0.5]], "relaxed_in": "r²SCAN+rVV10", "starting_structure": "a calculated one from the Alexandria database"}, "ground_state": {"method": "r²SCAN+rVV10", "program": "our DFT code", "energy_above_hull_meV_per_atom": 0, "magnetic_order": "none"}, "notes_on_the_results": {"notes": ["Part of Ac 6d lies far down, among the s bands, which pull its lower mark down to −11.2 eV, and can pull its centre too, which comes out at −3.75 eV, so neither is given as a value.", "Within 1.5 eV of the Fermi level the density of states, per eV and atom and averaged over about 0.1 eV, is highest (0.71) at the upper end of that range. Within 1.5 eV of the Fermi level it is lowest (0.15) at the lower end of that range."]}, "run_times": {"this_property": ["Our DFT code, r²SCAN+rVV10 single point with density of states (2 atoms, 10×10×10 k-mesh, 19×19×19 k-mesh for the density of states): 14 s on 4 vCPUs (Intel Xeon)."]}}